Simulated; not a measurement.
{"formula": "Cd3BeS4", "space_group": "I-42m", "property": "point defect", "of": {"defect": "Li on Be's site"}, "method": {"name": "DD-RSH-CAM supercell at one k-point, with the atoms held where r²SCAN left them after a search in PBEsol, and corrected for its size", "program": "VASP 6.6.1, with our DFT code for the band gap and the permittivities, and pydefect 0.10.1 for the correction", "known_error": "Four deep acceptors' levels were 0.4 to 1.2 eV deeper than measured."}, "notes": ["Charges from +3 to −1 were calculated, in a supercell of 48 atoms whose images lie 10.5 Å apart. There, at one mean-value k-point, away from Γ, VASP relaxed 16 defect structures with PBEsol, and then, with r²SCAN, the best at each charge that the defect held. A relaxation stops, often at its first step in the second functional, once it is predicted to gain under 4 meV more in the first or 8 meV in the second, and that gain is counted. One that runs out of steps may have up to 50 meV left. The size correction (after Kumagai and Oba) uses a static permittivity of 8.9 to 9.2 by axis.", "VASP then ran DD-RSH-CAM on four of the defect's structures and on the perfect cell, with the atoms held. Those are the states that were stable in r²SCAN or might become so, and the hybrid hasn't tested any other charge. The valence-band top is the perfect cell's highest level, moved by r²SCAN's step from its k-point to the true top, and the gap of 3.2 eV is DD-RSH-CAM's by our DFT code. DD-RSH-CAM's share of exact exchange falls from 100% at short range to 18% at long range, which is the inverse of the crystal's electronic permittivity, and is half way between at 0.4 Å.", "This Li has no valence electron left to give once the defect's charge is −1, so at +1 the further holes are on the host's atoms. Only the nearest neighbours are listed, so longer bonds may be left out.", "The remaining notes are on the crystal's structure and ground state.", "The gap in r²SCAN is typically 20 to 30% too narrow, by our tests."], "values": {"host_band_gap_eV": 3.25, "stable_charges": [1, -1], "transition_levels": [{"charges": "+1/-1", "above_valence_band_eV": 0.77, "below_conduction_band_eV": 2.48}]}, "structure": {"cell": {"a": 5.634, "c": 11.119}, "sites": [["Cd", "2a", 0, 0, 0], ["Cd", "4d", 0, 0.5, 0.25], ["Be", "2b", 0, 0, 0.5], ["S", "8i", 0.2186, 0.2186, 0.3887]], "relaxed_in": "r²SCAN", "starting_structure": "a calculated one from the Alexandria database"}, "ground_state": {"method": "r²SCAN", "program": "our DFT code", "energy_above_hull_meV_per_atom": 32, "magnetic_order": "none"}, "notes_on_the_results": {"notes": ["As the Fermi level rises through the gap, the defect's charge goes from +1 to −1. (+1/−1) lies 0.77 eV above the valence-band top and 2.48 eV below the conduction-band bottom. It takes more than one electron at once (negative U), and there the charge 0 lies 0.21 eV higher.", "Counting from the valence-band top, the study from r²SCAN's energies, in HSE06's gap of 2.7 eV, has (+1/−1) at 0.33 eV. That puts (+1/−1) 2.38 eV below HSE06's conduction-band bottom.", "At a charge of −1, it has 4 S at 2.35 Å, where Be had 4 S at 2.14 Å. At a charge of +1, it has 4 S at 2.23 to 2.35 Å, where Be had 4 S at 2.14 Å, and lies 0.5 Å off the site, and 2 S atoms have moved 0.7 to 0.8 Å off their sites, and two S have formed a bond of 2.11 Å."]}, "run_times": {"this_property": ["Our DFT code, r²SCAN DFPT permittivity and Born charges with their ground state (8 atoms, 5×5×5 k-mesh, further k-points of its own for the field's response): 15 s on 16 vCPUs (AMD EPYC).", "Our DFT code, RPA@r²SCAN dielectric matrix at one q-point with its ground state (8 atoms, 4 k-points, 736 empty bands, 150 eV screening cutoff): 9 s on 16 vCPUs (AMD EPYC).", "Our DFT code, DD-RSH-CAM single point (8 atoms, 75 k-points): 22 s on 16 vCPUs (AMD EPYC).", "Our DFT code, DD-RSH-CAM's screened stand-in single point with band energies (8 atoms, 75 k-points, bands at 2 k-points): 50 s on 16 vCPUs (Intel Xeon).", "Our DFT code, r²SCAN single point (8 atoms, 75 k-points): 5 s on 4 vCPUs (AMD EPYC 9R45).", "Our DFT code, HSE06 single point with band energies (8 atoms, 75 k-points, bands at 2 k-points): 43 s on 16 vCPUs (Intel Xeon).", "Our DFT code, r²SCAN single point with band energies (8 atoms, 5×5×5 k-mesh, bands at 4 k-points): 8 s on 4 vCPUs (Intel Xeon Platinum 8175M).", "Our DFT code, r²SCAN DFPT Γ-point phonons, permittivity and Born charges with their ground state (8 atoms, 5×5×5 k-mesh, further k-points of its own for the field's response): 28 s on 16 vCPUs (AMD EPYC).", "pydefect, finite-size charge corrections, 22 runs: 2 to 3 s each on 4 vCPUs, summing to 57 s.", "Its runs, timed or not, include those on the perfect crystal, and the semilocal search for the defect's structures."]}}